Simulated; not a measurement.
{"formula": "BaCu6P2", "space_group": "P4/mmm", "property": "Bader charges", "method": {"name": "r²SCAN, with Bader's analysis of the density", "program": "our DFT code", "known_error": "In our tests on over 100 crystals, our DFT code's and VASP's mean charges of an element differed by 0.01 e in the median, and by about 0.3 e at most, in perchlorates, where our DFT code's match a calculation with all the electrons."}, "notes": ["Sites are numbered by element in the order of the structure's list, and are given only where an element's atoms differ by 0.05 e or more.", "A Bader charge is not an oxidation state: in a salt it's usually smaller, and in an alloy it also counts how the atoms share the space.", "Our own script averages the atoms' charges, and gives any maximum of the density on a bond between two like atoms of a non-metal or metalloid to those atoms.", "Electrons between the atoms, as in an electride, count as an atom's unless the density has a maximum there."], "structure": {"cell": {"a": 4.054, "c": 8.765}, "sites": [["Ba", "1a", 0, 0, 0], ["Cu", "1b", 0, 0, 0.5], ["Cu", "1d", 0.5, 0.5, 0.5], ["Cu", "4i", 0, 0.5, 0.3319], ["P", "2h", 0.5, 0.5, 0.2111]], "relaxed_in": "r²SCAN", "starting_structure": "a calculated one, made by putting other elements into a structure from the Materials Project or the Crystallography Open Database and relaxing it with the learned potential PET-OMat"}, "values": {"mean_charges_e": {"Ba": 1.36, "Cu": 0.09, "P": -0.94}, "charges_of_unlike_sites_e": {"Cu1": -0.06, "Cu2": 0.12, "Cu3": 0.12}, "mean_basin_volumes_Å3": {"Ba": 25.8, "Cu": 12.4, "P": 21.9}}, "ground_state": {"method": "r²SCAN", "program": "our DFT code", "energy_above_hull_meV_per_atom": 2, "magnetic_order": "none"}, "run_times": {"this_property": ["Our DFT code, r²SCAN single point with Bader charges (9 atoms, 576 k-points): 31 s on 4 vCPUs (AMD EPYC)."]}}